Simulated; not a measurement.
{"formula": "TiPtAuAl", "space_group": "F-43m", "property": "Mössbauer parameters", "of": {"nucleus": "197Au"}, "method": {"name": "r²SCAN", "program": "dft", "known_error": "In our tests on ten salts, and no alloy, its splittings missed the measured ones by 0.4 mm/s on average, and by as much where they were small."}, "notes": ["The parameters are for atoms at rest. They are calculated with harder PAW data than usual. Velocities are for the γ ray of 77.3 keV.", "The line was fitted to shifts from −1.47 to +2.45 mm/s, so one outside that range may be further off.", "The values leave out spin–orbit coupling."], "structure": {"cell": {"a": 6.324}, "sites": [["Ti", "4a", 0, 0, 0], ["Pt", "4c", 0.25, 0.25, 0.25], ["Au", "4d", 0.75, 0.75, 0.75], ["Al", "4b", 0.5, 0.5, 0.5]], "relaxed_in": "r²SCAN", "starting_structure": "a calculated one from the Alexandria database"}, "values": {"sites": {"Au": {"isomer_shift_mm_per_s": null, "quadrupole_splitting_mm_per_s": 0}}}, "ground_state": {"method": "r²SCAN", "program": "dft", "energy_above_hull_meV_per_atom": 105, "magnetic_order": "none"}, "notes_on_the_results": {"notes": ["At Au the isomer shift comes out as +3.73 mm/s.", "By Löwdin's projections, Au's d orbitals hold 9.59 electrons. These counts move charge from anions to cations, so they compare only between sites with like neighbours, and to about 0.03 electron.", "The isomer shift is against a source in Pt, from the density at the nucleus by a straight line that is fitted to the measured shifts of 12 sites. It misses those by nearly a fifth of their range, so the shift isn't given as a value."]}, "run_times": {"this_property": ["r²SCAN single point with electric field gradients, 2 runs (4 atoms, 800 eV cutoff): 25 s (18×18×18 k-mesh) and 50 s (25×25×25 k-mesh) on 4 vCPUs (AMD EPYC).", "r²SCAN single point (4 atoms, 15×15×15 k-mesh): 10 s on 4 vCPUs (AMD EPYC).", "Together these used 5.7 vCPU-minutes."]}}